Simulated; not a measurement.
{"formula": "Th2Se5", "space_group": "Pbcn", "property": "relaxed structure and ground state", "method": {"name": "rVV10", "program": "VASP 6.6.1", "in_general": "The crystal is relaxed with density functional theory in VASP, a plane-wave PAW code, using rVV10, a nonlocal van der Waals functional, with spin. DFT starts from a learned potential's guess (PET-MAD or PET-OMat) where that lies near the starting structure, and from the starting structure too where the guess goes far. A few collinear magnetic orders are tried wherever a moment survives, and the relaxation keeps the starting symmetry unless such an order lowers it. All this is at 0 K, for perfectly ordered crystals, without zero-point energy, spin–orbit coupling or a Hubbard U. VASP gives the energies, forces and stresses, and our own optimiser moves the atoms and the cell, with the stress corrected for the finite cutoff."}, "notes": ["Thorium has no stable isotope, so this crystal is radioactive."], "structure": {"cell": {"a": 8.129, "b": 10.863, "c": 8.131}, "sites": [["Th", "8d", 0.2592, 0.1472, -0.0094], ["Se", "4c", 0, 0.7497, 0.25], ["Se", "8d", 0.1128, 0.102, 0.3623], ["Se", "8d", 0.1302, 0.394, 0.1191]], "relaxed_in": "rVV10", "starting_structure": "a measured one from the Crystallography Open Database", "before_relaxation": {"space_group": "Pbcn", "cell": {"a": 7.922, "b": 10.715, "c": 7.938}, "sites": [["Th", "8d", 0.245, 0.147, 0.007], ["Se", "4c", 0, 0.755, 0.25], ["Se", "8d", 0.1, 0.112, 0.372], ["Se", "8d", 0.14, 0.4, 0.129]]}}, "values": {"volume_Å3_per_atom": 25.64, "density_g_per_cm3": 7.95, "formation_energy_eV_per_atom": -1.539, "band_gap_eV": 0.61, "least_direct_gap_eV": 0.65, "magnetic_order": "none"}, "measured": ["Measured at an unlisted temperature: a = 7.922 Å, b = 10.715 Å and c = 7.938 Å (Zeitschrift für Kristallographie 214, 341, 1999; COD 8103517). The relaxed volume is 6.6% larger. In the measured cell, the relaxed fractional coordinates put every atom within 0.18 Å of its measured place. One Th atom's nearest neighbours in the measured crystal include Se at 2.92 Å, and in the relaxed one those two lie 3.29 Å apart."], "notes_on_the_results": {"notes": ["Relaxed Th₂Se₅: space group Pbcn, 28 atoms in the primitive cell, 25.64 Å³ per atom, 7.95 g/cm³", "Neighbours: Th has 10 Se at 3.06 to 3.29 Å. Se1 has 4 Th at 3.09 Å. Se2 has 2 Se at 2.59 and 2.95 Å and 4 Th (1 at 3.10, 1 at 3.14 and 2 at 3.29 Å). Se3 has 2 Se at 2.95 and 3.00 Å and 4 Th (1 at 3.06, 1 at 3.08 and 2 at 3.18 Å).", "DFT ends in this structure both from the starting structure and from a learned potential's guess.", "Formation energy: −1.539 eV per atom, from fcc Th (space group Fm-3m) and trigonal Se (space group P3_121).", "Magnetism: no moments survive from a start with parallel spins.", "Band gap (rVV10): 0.61 eV, indirect, from a point near k = (0.43, 0.5, 0.07) to a point near k = (0.33, 0, 0.17). The least direct gap is 0.65 eV, at a point near k = (0.47, 0.06, 0.03). Here k is in the reciprocal axes of the conventional cell."]}, "run_times": {"this_calculation": ["The learned potential PET-MAD, first guess at the structure, which DFT may not use (28 atoms): 11 s on 4 vCPUs (Intel Xeon).", "VASP, rVV10 single point, 3 runs (28 atoms): from 2.8 min (8 k-points, spin-polarised, light settings) to 5.6 min (32 k-points) on 32 vCPUs, summing to 12 min.", "The learned potential PET-OMat, finite-difference Hessian to precondition DFT's relaxation, 6 runs (28 atoms): 7 to 11 s each on 4 vCPUs (AMD EPYC), summing to 54 s.", "VASP, rVV10 relaxation, 6 runs (28 atoms): from 9.7 min (3×3×3 k-mesh, 5 steps) to 18 min (36 k-points, 7 steps) on 32 vCPUs, summing to 75 min.", "VASP, rVV10 single point with band energies (28 atoms, 36 k-points, bands at 371 k-points): 38 min on 32 vCPUs (AMD EPYC).", "Together these used 67 vCPU-hours."]}}